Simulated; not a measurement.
{"formula": "NbVCP", "space_group": "P-6m2", "property": "Bader charges", "method": {"name": "r²SCAN, with Bader's analysis of the density", "program": "our DFT code", "known_error": "In our tests on over 100 crystals, our DFT code's and VASP's mean charges of an element differed by 0.01 e in the median, and by about 0.3 e at most, in perchlorates, where our DFT code's match a calculation with all the electrons."}, "notes": ["Sites are numbered by element in the order of the structure's list, and are given only where an element's atoms differ by 0.05 e or more.", "A Bader charge is not an oxidation state: in a salt it's usually smaller, and in an alloy it also counts how the atoms share the space.", "Our own script averages the atoms' charges, and gives any maximum of the density on a bond between two like atoms of a non-metal or metalloid to those atoms.", "Electrons between the atoms, as in an electride, count as an atom's unless the density has a maximum there."], "structure": {"cell": {"a": 3.196, "c": 11.17}, "sites": [["Nb", "2g", 0, 0, 0.3419], ["V", "2h", "1/3", "2/3", 0.1437], ["C", "2i", "2/3", "1/3", 0.233], ["P", "1a", 0, 0, 0], ["P", "1d", "1/3", "2/3", 0.5]], "relaxed_in": "r²SCAN", "starting_structure": "a calculated one from the Open Quantum Materials Database"}, "values": {"mean_charges_e": {"Nb": 1.54, "V": 1.4, "C": -1.78, "P": -1.16}, "charges_of_unlike_sites_e": {"P1": -1.08, "P2": -1.23}, "mean_basin_volumes_Å3": {"Nb": 11.8, "V": 8.5, "C": 11.4, "P": 17.7}}, "ground_state": {"method": "r²SCAN", "program": "our DFT code", "energy_above_hull_meV_per_atom": 51, "magnetic_order": "none"}, "run_times": {"this_property": ["Our DFT code, r²SCAN single point with Bader charges (8 atoms, 1,280 k-points): 31 s on 4 vCPUs (Intel Xeon)."]}}